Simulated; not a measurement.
{"formula": "NaPaOS2", "space_group": "Cmcm", "property": "Bader charges", "method": {"name": "r²SCAN, with Bader's analysis of the density", "program": "our DFT code", "known_error": "In our tests on over 100 crystals, our DFT code's and VASP's mean charges of an element differed by 0.01 e in the median, and by about 0.3 e at most, in perchlorates, where our DFT code's match a calculation with all the electrons."}, "notes": ["A Bader charge is not an oxidation state: in a salt it's usually smaller, and in an alloy it also counts how the atoms share the space.", "Our own script averages the atoms' charges, and gives any maximum of the density on a bond between two like atoms of a non-metal or metalloid to those atoms.", "The values leave out spin–orbit coupling.", "The remaining notes are on the crystal's structure and ground state.", "Few compounds of Pa have been made, so a missing competing phase is likelier than usual.", "The gap in r²SCAN is typically 20 to 30% too narrow, by our tests."], "structure": {"cell": {"a": 3.663, "b": 13.19, "c": 8.266}, "sites": [["Na", "4a", 0, 0, 0], ["Pa", "4c", 0, 0.2692, 0.25], ["O", "4c", 0, 0.8535, 0.25], ["S", "8f", 0, 0.3498, 0.5636]], "relaxed_in": "r²SCAN", "starting_structure": "a calculated one from the Alexandria database"}, "values": {"mean_charges_e": {"Na": 0.87, "Pa": 2.58, "O": -1.2, "S": -1.13}, "mean_basin_volumes_Å3": {"Na": 9.6, "Pa": 17.4, "O": 16.4, "S": 28.2}}, "ground_state": {"method": "r²SCAN", "program": "our DFT code", "energy_above_hull_meV_per_atom": 28, "magnetic_order": "none"}, "run_times": {"this_property": ["Our DFT code, r²SCAN single point with Bader charges (10 atoms, 240 k-points): 43 s on 4 vCPUs (Intel Xeon)."]}}